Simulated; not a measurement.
{"formula": "Nb4AuC2O", "space_group": "P-6m2", "property": "Bader charges", "method": {"name": "r²SCAN, with Bader's analysis of the density", "program": "our DFT code", "known_error": "In our tests on over 100 crystals, our DFT code's and VASP's mean charges of an element differed by 0.01 e in the median, and by about 0.3 e at most, in perchlorates, where our DFT code's match a calculation with all the electrons."}, "notes": ["Sites are numbered by element in the order of the structure's list, and are given only where an element's atoms differ by 0.05 e or more.", "A Bader charge is not an oxidation state: in a salt it's usually smaller, and in an alloy it also counts how the atoms share the space.", "Our own script averages the atoms' charges, and gives any maximum of the density on a bond between two like atoms of a non-metal or metalloid to those atoms.", "Electrons between the atoms, as in an electride, count as an atom's unless the density has a maximum there.", "The values leave out spin–orbit coupling."], "values": {"mean_charges_e": {"Nb": 1.58, "Au": -1.06, "C": -1.93, "O": -1.39}, "charges_of_unlike_sites_e": {"Nb1": 1.64, "Nb2": 1.51}, "mean_basin_volumes_Å3": {"Nb": 12.3, "Au": 22.9, "C": 11.0, "O": 11.8}}, "structure": {"cell": {"a": 3.173, "c": 12.153}, "sites": [["Nb", "2g", 0, 0, 0.3747], ["Nb", "2h", "1/3", "2/3", 0.1861], ["Au", "1a", 0, 0, 0], ["C", "2i", "2/3", "1/3", 0.2788], ["O", "1d", "1/3", "2/3", 0.5]], "relaxed_in": "r²SCAN", "starting_structure": "a calculated one from the Open Quantum Materials Database"}, "ground_state": {"method": "r²SCAN", "program": "our DFT code", "energy_above_hull_meV_per_atom": 87, "magnetic_order": "none"}, "run_times": {"this_property": ["Our DFT code, r²SCAN single point with Bader charges (8 atoms, 1,024 k-points): 23 s on 4 vCPUs (AMD EPYC)."]}}